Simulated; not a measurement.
{"title": "Co-reactant's ligand exchange, on α-cristobalite SiO₂(101) with 4.9 single silanols per nm²: first InMe₃ binds at O–H and loses Me as CH₄; and in this step iPrOH replaces the grafted group's Me with OiPr, releasing CH₄", "sort": "co-reactant's ligand exchange", "process": "Steps of this sort occur in a co-reactant's half-cycle of atomic layer deposition. These molecules and this surface are one of many combinations that were calculated for comparison, and need not be a working process.", "equation": "O–InMe₂* + iPrOH → O–InMe(OiPr)* + CH₄", "notation": "A star marks what is bound to the surface. The atoms before a grafted atom count the surface's hydrogens that its ligands have taken, and it may be bonded to more. Me is methyl.", "surface": "α-cristobalite SiO₂(101) with 4.9 single silanols per nm², carrying the product of O–H* + InMe₃ → O–InMe₂* + CH₄. Its In atom is bonded to one O and one OH of the face's own", "molecules": ["InMe₃, trimethylindium (TMIn)", "iPrOH, isopropanol", "CH₄, methane"], "series": [{"series": "on α-cristobalite SiO₂(101) with 4.9 single silanols per nm²: first MMe₃ binds at O–H and loses Me as CH₄; and in this step iPrOH replaces the grafted group's Me with OiPr, releasing CH₄", "what_changes": "the central atom M", "here": "In"}, {"series": "on α-cristobalite SiO₂(101) with 4.9 single silanols per nm²: first InMe₃ binds at O–H and loses Me as CH₄; and in this step HY replaces the grafted group's Me with Y, releasing CH₄", "what_changes": "the molecule HY", "here": "iPrOH"}], "method": {"slab": "The slab was cut from the bulk crystal, with two sheets of tetrahedra. Its lowest layers are held at the bulk's places, and their cut bonds are capped with H. Its top was annealed with the learned potential PET-MAD-S 1.6, and r²SCAN+rVV10 then chose among several forms. The cell has r²SCAN+rVV10's own lattice constants. For this record DFT relaxed all but the 40 held atoms of the slab's 120 (InSi₃₂C₂H₂₁O₆₄), in a periodic cell of 12.86 by 12.86 Å at 99° (1.63 nm²) that is 25 Å high. Any DFT that went into making the slab beforehand, as for its lattice constants, was done in our DFT code, another plane-wave PAW code.", "dft": "Plane-wave PAW DFT in VASP 6.6.1, with a cutoff of 500 eV, the Γ point alone, Gaussian smearing of 0.01 eV and a dipole correction. Each gas is one molecule in a box, at the same cutoff. The PAW datasets are VASP's C_GW_new, H_GW, In_d, O_GW_new and Si, whose projectors are applied in real space on slabs. Structures were converged on r²SCAN+rVV10's own forces, to 0.03 eV/Å unless a doubt says otherwise, by our optimiser, in which a learned potential only chooses the next point. Each energy is then a single point from a fresh start, with its total moment held at a whole number. Where a closed shell on a slab had orbitals that polarise easily, or a narrow gap, a start with opposed moments was tried too, and a triplet if that won, if the gap was narrow or, in r²SCAN+rVV10, if one atom had filled and empty levels close together. A molecule with a small gap was tried at other total moments. Other methods began from r²SCAN+rVV10's moments, and on a slab kept an open shell's total. The lowest state is given, and that search can miss a lower one. The values in HSE06-D3(BJ), rev-vdW-DF2 and RPBE are such single points on r²SCAN+rVV10's structures, and not those methods' own minima or saddles. RPBE has no dispersion term, so can put a state that dispersion binds, as it does a large adsorbed molecule, far too high. Short launches in RPBE start each run, seed its spins, and print the charges of r²SCAN+rVV10's orbitals, which they then hold still. Their energies and forces, of which VASP can warn, aren't used.", "search": "Paths were searched with the potential PET-MAD (PET-MAD-S 1.6, learned from r²SCAN without spin), with D3(BJ) added. From 6 choices of reacting atoms it relaxed 224 poses with the bonds half made, tried to climb from 32 of them to saddles, and drove the bonds from 20 other starts, and found 42 paths, repeats included. The choices were of these sorts: at the grafted In, with the molecule's hydrogen going straight to the Me; at the grafted In, with the molecule's proton passed on by an OH bonded to one Si; at the grafted In, with the molecule's proton passed on by an OH bonded to one In and one Si. A second learned potential made 179 further searches for saddles and relaxed 200 poses of the adsorbed gas. 8 of the lowest paths were then tried in DFT. The record gives one that runs downhill from the gas if there is one, and otherwise the lowest, preferring those without side reactions. Each saddle has a negative curvature in DFT, and was followed down on both sides. A lower path, or another reaction altogether, may exist. Any barrier between the gas and the path's start wasn't searched for in DFT.", "clusters": "A value “on a cluster” is the slab's in HSE06-D3(BJ), plus the named method's less HSE06-D3(BJ)'s on C5H23InO4Si2, which is cut from each structure around the reacting atoms, with H on its 7 cut bonds. A gas is its own cluster. Those runs are PySCF's, all-electron and scalar-relativistic (X2C), with density fitting and no counterpoise correction. The functionals are in x2c-TZVPPall with added diffuse functions, and the VV10 and rVV10 terms are evaluated on densities that were converged without them. Whatever the cluster leaves out, such as most of a molecule's binding by dispersion, stays the hybrid's. As a test of the cut, the change from r²SCAN+rVV10 to HSE06-D3(BJ) in the barrier differs by 0.06 eV between cluster and slab, or 5% of that value. In six other cases, ωB97M-V's values on a cluster lay a mean 0.07 eV (6%) from its values on the whole slab in our DFT code, mostly binding more, and 0.19 eV (25%) for one adsorption.", "zero_point_terms": "They are harmonic, from the vibrations of 19 atoms at and around the reacting bonds, with all the others held. Each is for r²SCAN+rVV10's own states, and needn't suit a method whose value is between others. None is given for a value whose free molecule isn't wholly among those atoms. DFT's are from central differences of 0.03 Å, which soften the turning of an X–H, so that a free H₂'s or HF's reads up to about 200i cm⁻¹. "}, "known_errors": ["This sort of step missed our check against measurements. Against 4 measured apparent activation energies, of silanes with silica's OH and of water with Al–CH₃, with zero-point terms added, r²SCAN+rVV10 was off by 0.27 eV on average (31% of their mean size), and too low in 2. On the same structures the error was 0.26 eV (30%) in HSE06-D3(BJ), 0.28 eV (33%) in rev-vdW-DF2, 0.48 eV (56%) in RPBE. Of 5 differences over 0.3 eV between those cases, r²SCAN+rVV10 had the right sign in 3, and was off by 0.45 eV (55%) on average. One reference was measured in supercritical CO₂, and one is our slope through two measured rates. No barrier of a metal precursor, or on a nitride, was checked. As a rough test of energies, one molecule's ligand exchanges in r²SCAN+rVV10 released this share of a whole cycle's measured heat, which includes the film's condensation: 72% for Al₂O₃. These checks, and any counts of repeated searches, are from calculations in our DFT code, another code. On our DFT code's structures for 81 cases, VASP's barriers and energies differed from that code's by a mean 0.016 eV in r²SCAN+rVV10 (1.4% of their mean size), by 0.009 eV or less in HSE06-D3(BJ) and RPBE (under 1%), and by 0.031 eV in rev-vdW-DF2 (3%). In the 38 quickest of 64 cases that were repeated whole, r²SCAN+rVV10's values differed by a median 0.013 eV (1%). But three of those searches ended with another path or site, and had values up to fourfold, or 1.5 eV, apart.", "In 97 random steps of this kind, searched with one potential, a second search with twice the tries found a path more than 0.1 eV lower, or one with no barrier, in 16, where barriers averaged 0.9 eV. Three slower ones hadn't ended, and neither search can find a mechanism that wasn't among its routes.", "In our DFT code, a finer k-mesh moved barriers and reaction energies by under 0.01 eV on average (under 1%), and by 0.17 eV at most.", "Energies are electronic ones, extrapolated to no smearing, with no zero-point, thermal or entropy terms and no spin–orbit coupling. They hold for this slab and coverage, and the slab's size wasn't varied for this case."], "reacting_bonds": {"site_and_mechanism": "at the grafted In, with the molecule's proton passed on by an OH bonded to one Si", "bonds_to_form": ["In112–O124", "H132–O105", "H109–C113"], "bonds_to_break": ["O124–H132", "O105–H109", "In112–C113"]}, "outcome": "One saddle was found on the path.", "values": [{"quantity": "barrier", "definition": "The energy of the saddle less that of the adsorbed complex. The path itself starts 0.22 eV above the latter, and no barrier between those two was calculated.", "eV": {"r²SCAN+rVV10": 1.12, "HSE06-D3(BJ)": 1.29, "rev-vdW-DF2": 1.16, "RPBE": 1.25, "ωB97M-V on a cluster": 1.28}, "agreement": "The slab's 3 methods with dispersion span 0.17 eV, or 15% of r²SCAN+rVV10's value.", "zero_point_term_to_add_eV": {"r²SCAN+rVV10": -0.12}}, {"quantity": "saddle's energy from the gas", "definition": "The energy of the saddle less that of the reactants apart. It's negative where the saddle lies below the gas's level.", "eV": {"r²SCAN+rVV10": 0.08, "HSE06-D3(BJ)": 0.27, "rev-vdW-DF2": 0.23, "RPBE": 0.98, "ωB97M-V on a cluster": 0.29}, "agreement": "The slab's 3 methods with dispersion agree on the sign, and span 0.19 eV. RPBE, without dispersion, has the same sign as r²SCAN+rVV10."}, {"quantity": "reverse barrier", "definition": "The energy of the saddle less that of the path's end.", "eV": {"r²SCAN+rVV10": 1.38, "HSE06-D3(BJ)": 1.48, "rev-vdW-DF2": 1.42, "RPBE": 1.59, "ωB97M-V on a cluster": 1.51}, "agreement": "The slab's 3 methods with dispersion span 0.10 eV, or 7% of r²SCAN+rVV10's value.", "zero_point_term_to_add_eV": {"r²SCAN+rVV10": -0.07}}, {"quantity": "adsorption energy", "definition": "The energy of the adsorbed complex less that of the reactants apart. It's negative where the gas binds, before it reacts. Only places near the reacting sites were searched.", "eV": {"r²SCAN+rVV10": -1.04, "HSE06-D3(BJ)": -1.02, "rev-vdW-DF2": -0.93, "RPBE": -0.27, "ωB97M-V on a cluster": -0.99}, "agreement": "The slab's 3 methods with dispersion agree on the sign, and span 0.11 eV, or 11% of r²SCAN+rVV10's value. RPBE, without dispersion, has the same sign as r²SCAN+rVV10."}, {"quantity": "reaction energy", "definition": "The energy of the products apart less that of the reactants apart. It's negative where the step releases energy. The surface after was relaxed from this path's end, and may not be in its lowest form.", "eV": {"r²SCAN+rVV10": -1.14, "HSE06-D3(BJ)": -1.04, "rev-vdW-DF2": -1.04, "RPBE": -0.74, "ωB97M-V on a cluster": -1.05}, "agreement": "The slab's 3 methods with dispersion agree on the sign, and span 0.10 eV, or 9% of r²SCAN+rVV10's value. RPBE, without dispersion, has the same sign as r²SCAN+rVV10."}, {"quantity": "reaction energy before anything leaves", "definition": "The energy of the path's end less that of the reactants apart.", "eV": {"r²SCAN+rVV10": -1.29, "HSE06-D3(BJ)": -1.21, "rev-vdW-DF2": -1.19, "RPBE": -0.61, "ωB97M-V on a cluster": -1.21}, "agreement": "The slab's 3 methods with dispersion agree on the sign, and span 0.10 eV, or 8% of r²SCAN+rVV10's value. RPBE, without dispersion, has the same sign as r²SCAN+rVV10."}, {"quantity": "desorption energy of what leaves", "definition": "The energy of the products apart less that of the path's end. It includes the surface's relaxation afterwards, and no barrier to it was searched for.", "eV": {"r²SCAN+rVV10": 0.16, "HSE06-D3(BJ)": 0.17, "rev-vdW-DF2": 0.15, "RPBE": -0.13, "ωB97M-V on a cluster": 0.16}, "agreement": "The slab's 3 methods with dispersion agree on the sign, and span 0.02 eV, or 13% of r²SCAN+rVV10's value. RPBE, without dispersion, has the opposite sign to r²SCAN+rVV10.", "zero_point_term_to_add_eV": {"r²SCAN+rVV10": -0.03}}], "rate_constants": {"about": "log₁₀ of rates in s⁻¹ over one saddle at one site, by harmonic transition-state theory. Each takes its method's energies, and r²SCAN+rVV10's quantum vibrations of the atoms that the zero-point terms cover, with those under 50 cm⁻¹ raised to that. The spread is that of the methods with dispersion. It isn't the whole error, since tunnelling, other paths, anharmonic motion and the other atoms' entropy are left out. None is given where a barrier is too low for the theory, or from a molecule that the method binds by under 3kT. They haven't been checked against measurements, and aren't rates of growth or etching.", "tables": [{"of": "From the adsorbed complex over the saddle. The molecule can desorb instead, so this doesn't rank gases by how readily they react.", "rates": [{"celsius": 100, "log10_per_second": {"r²SCAN+rVV10": -0.7, "HSE06-D3(BJ)": -2.9, "rev-vdW-DF2": -1.2, "RPBE": -2.4, "ωB97M-V on a cluster": -2.8}, "spread_in_decades": 2.2}, {"celsius": 200, "log10_per_second": {"r²SCAN+rVV10": 2.3, "HSE06-D3(BJ)": 0.5, "rev-vdW-DF2": 1.9, "RPBE": 0.9, "ωB97M-V on a cluster": 0.6}, "spread_in_decades": 1.8}, {"celsius": 300, "log10_per_second": {"r²SCAN+rVV10": 4.2, "HSE06-D3(BJ)": 2.7, "rev-vdW-DF2": 3.9, "RPBE": 3.1, "ωB97M-V on a cluster": 2.8}, "spread_in_decades": 1.5}, {"celsius": 400, "log10_per_second": {"r²SCAN+rVV10": 5.5, "HSE06-D3(BJ)": 4.3, "rev-vdW-DF2": 5.3, "RPBE": 4.6, "ωB97M-V on a cluster": 4.4}, "spread_in_decades": 1.2}]}, {"of": "Backwards from the path's end over the saddle. The molecule can desorb instead, so this doesn't rank gases by how readily they react.", "rates": [{"celsius": 100, "log10_per_second": {"r²SCAN+rVV10": -6.6, "HSE06-D3(BJ)": -8.1, "rev-vdW-DF2": -7.2, "RPBE": null, "ωB97M-V on a cluster": -8.4}, "spread_in_decades": 1.8}, {"celsius": 200, "log10_per_second": {"r²SCAN+rVV10": -2.9, "HSE06-D3(BJ)": -4.1, "rev-vdW-DF2": null, "RPBE": null, "ωB97M-V on a cluster": -4.3}}]}]}, "notes": ["A separate search over sites and conformers found no product of this equation alone that lies more than 0.05 eV below this path's.", "HSE06-D3(BJ)'s exact exchange is on VASP's coarser grid (PRECFOCK = Fast). "], "states": {"about": "All of these are r²SCAN+rVV10's, unless a key names another method. An atom's number is its place in the cell, and a bonded neighbour is any atom within about 1.3 times the sum of the covalent radii, which at a saddle can be a mere contact. Energies count from the surface before the step, with any arriving gas far away. An imaginary wavenumber is from DFT's curvature along a direction that the optimiser's model gave, so its size is roughly a lower limit. Stiff vibrations are the harmonic ones above 1300 cm⁻¹, of the atoms around the reacting bonds alone. A slab's gap and edges are those of the whole thin slab at its k-points, surface states and underside included, so they aren't the material's own. Where a molecule has no bound empty level, its LUMO is a state of its box. The dipole is the whole cell's, and is positive where its positive end is on top. Bader's charges are from VASP's smooth valence density, in basins that critic2 found, and in tests lay up to 0.23 e from those of our DFT code (about 6% of Si's, and 10% of H's). ", "in_order": [{"state": "the surface before the step", "is": "a minimum", "lengths_Å": {"H109–C113": 2.89, "O105–H109": 0.98, "In112–C113": 2.14}, "bonded_neighbours_Å": {"O105": "H109 0.98, Si82 1.63", "H109": "O105 0.98", "In112": "O98 2.12, O104 2.44, C113 2.14, C117 2.14", "C113": "H116 1.09, H115 1.09, H114 1.09, In112 2.14"}, "bader_charges_e": {"O105": -1.5, "H109": 0.69, "In112": 1.4, "C113": -0.23}, "gap_eV": {"r²SCAN+rVV10": 5.19, "HSE06-D3(BJ)": 5.89}, "band_edges_from_the_vacuum_eV": {"r²SCAN+rVV10": {"highest_filled": -6.59, "lowest_empty": -1.4}, "HSE06-D3(BJ)": {"highest_filled": -7.14, "lowest_empty": -1.25}}, "dipole_e_Å": 0.17}, {"state": "the arriving gas", "is": "a molecule of C₃H₈O", "lengths_Å": {"O124–H132": 0.96}, "stiff_vibrations_per_cm": [1335, 1385, 2952, 3783], "bonded_neighbours_Å": {"O124": "H132 0.96, C122 1.43", "H132": "O124 0.96"}, "bader_charges_e": {"O124": -1.18, "H132": 0.61}, "homo_lumo_gap_eV": {"r²SCAN+rVV10": 6.25, "HSE06-D3(BJ)": 6.87}}, {"state": "the adsorbed complex", "is": "a minimum off the path, the lowest that was found with the gas whole, which may lie at another site", "energy_eV": -1.04, "lengths_Å": {"O124–H132": 0.97, "O124–H108": 1.53, "H132–O106": 2.0}, "bonded_neighbours_Å": {"O106": "H110 0.97, Si83 1.63", "H108": "O104 1.02", "O124": "H132 0.97, C122 1.45", "H132": "O124 0.97"}, "bader_charges_e": {"O106": -1.49, "H108": 0.68, "O124": -1.19, "H132": 0.64, "sum over the atoms from the gas": 0.07}, "gap_eV": {"r²SCAN+rVV10": 5.22, "HSE06-D3(BJ)": 5.88}, "dipole_e_Å": 0.43}, {"state": "the path's start", "is": "a minimum", "energy_eV": -0.82, "lengths_Å": {"In112–O124": 2.44, "H132–O105": 3.59, "H109–C113": 2.91, "O124–H132": 0.97, "O105–H109": 0.98, "In112–C113": 2.15}}, {"state": "the saddle", "is": "a saddle", "energy_eV": 0.08, "lengths_Å": {"In112–O124": 2.28, "H132–O105": 1.7, "H109–C113": 1.34, "O124–H132": 0.99, "O105–H109": 1.32, "In112–C113": 2.37}, "angles_deg": {"H132–O124–In112": 98, "C113–In112–O124": 89, "O124–H132–O105": 153, "H109–O105–H132": 81, "O105–H109–C113": 163, "In112–C113–H109": 71}, "imaginary_wavenumber_per_cm": 1093, "bonded_neighbours_Å": {"O105": "Si82 1.60", "H109": "C113 1.34", "In112": "O98 2.02, O124 2.28, C117 2.14, C113 2.37", "C113": "H116 1.09, H114 1.10, H115 1.10, H109 1.34, In112 2.37", "O124": "H132 0.99, C122 1.46, In112 2.28", "H132": "O124 0.99"}, "bader_charges_e": {"O105": -1.49, "H109": 0.41, "In112": 1.63, "C113": -0.37, "O124": -1.23, "H132": 0.69}, "gap_eV": {"r²SCAN+rVV10": 5.3, "HSE06-D3(BJ)": 6.09}, "dipole_e_Å": 0.43}, {"state": "the path's end", "is": "a minimum", "energy_eV": -1.29, "lengths_Å": {"In112–O124": 2.03, "H132–O105": 1.02, "H109–C113": 1.09, "O124–H132": 1.55, "O105–H109": 6.4, "In112–C113": 5.95}, "bonded_neighbours_Å": {"O105": "H132 1.02, Si82 1.60", "H109": "C113 1.09", "In112": "O98 2.02, O124 2.03, O104 2.37, C117 2.13", "C113": "H114 1.09, H116 1.09, H115 1.09, H109 1.09", "O124": "C122 1.43, In112 2.03", "H132": "O105 1.02"}, "bader_charges_e": {"O105": -1.51, "H109": -0.04, "In112": 1.64, "C113": 0.06, "O124": -1.19, "H132": 0.69}, "gap_eV": {"r²SCAN+rVV10": 5.0, "HSE06-D3(BJ)": 6.01}, "dipole_e_Å": 0.38}, {"state": "the surface after the step", "is": "a minimum", "lengths_Å": {"In112–O124": 2.03, "H132–O105": 1.01, "O124–H132": 1.55}, "bonded_neighbours_Å": {"O105": "H132 1.01, Si82 1.60", "In112": "O98 2.03, O124 2.03, O104 2.36, C117 2.13", "O124": "C122 1.43, In112 2.03", "H132": "O105 1.01"}, "bader_charges_e": {"O105": -1.51, "In112": 1.64, "O124": -1.19, "H132": 0.68}, "gap_eV": {"r²SCAN+rVV10": 5.02, "HSE06-D3(BJ)": 6.03}, "band_edges_from_the_vacuum_eV": {"r²SCAN+rVV10": {"highest_filled": -6.38, "lowest_empty": -1.35}, "HSE06-D3(BJ)": {"highest_filled": -7.19, "lowest_empty": -1.16}}, "dipole_e_Å": 0.4}, {"state": "the leaving gas", "is": "a molecule of CH₄", "lengths_Å": {"H109–C113": 1.09}, "bonded_neighbours_Å": {"H109": "C113 1.09", "C113": "H116 1.09, H114 1.09, H109 1.09, H115 1.09"}, "bader_charges_e": {"H109": 0.01, "C113": 0.01}, "homo_lumo_gap_eV": {"r²SCAN+rVV10": 9.67, "HSE06-D3(BJ)": 10.15}}]}, "structures": {"about": "Positions in Å of the reacting groups and the atoms that hold them, with the vacuum along +z. The slab is periodic in its plane, so two bonded atoms may be printed a cell apart. The minima and saddles are r²SCAN+rVV10's.", "the path's start": "Si82 3.30 2.67 12.71; O98 3.40 -1.11 13.73; O104 6.76 -1.24 14.15; O105 2.94 1.83 14.06; H109 3.16 0.87 14.01; In112 4.44 -1.42 15.56; C113 4.90 0.54 16.32; H114 5.35 1.13 15.53; H115 5.61 0.46 17.15; H116 4.01 1.07 16.67; C117 4.83 -3.49 15.90; C121 -0.26 -1.48 16.32; C122 1.04 -1.85 15.65; C123 1.23 -3.34 15.49; O124 2.16 -1.36 16.45; H125 -0.33 -1.93 17.31; H126 -0.37 -0.39 16.41; H127 -1.10 -1.84 15.71; H128 1.11 -1.36 14.67; H129 2.17 -3.57 15.00; H130 1.22 -3.83 16.47; H131 0.42 -3.75 14.89; H132 1.98 -0.44 16.67", "the saddle": "Si82 3.32 2.71 12.82; O98 3.42 -1.34 13.81; O104 6.74 -1.18 14.15; O105 3.13 1.99 14.23; H109 4.26 1.56 14.76; In112 4.47 -0.66 15.39; C113 5.43 1.51 15.42; H114 5.75 2.31 14.74; H115 6.32 0.88 15.51; H116 5.22 1.94 16.40; C117 5.24 -1.89 16.96; C121 0.18 0.25 16.73; C122 1.26 -0.50 15.98; C123 1.50 -1.88 16.53; O124 2.51 0.26 16.10; H125 0.40 0.28 17.80; H126 0.07 1.27 16.36; H127 -0.78 -0.25 16.58; H128 1.03 -0.56 14.91; H129 2.24 -2.43 15.94; H130 1.82 -1.83 17.57; H131 0.56 -2.45 16.49; H132 2.48 1.02 15.46", "the path's end": "Si82 3.31 2.79 12.80; O98 3.37 -1.39 13.85; O104 6.80 -1.23 14.11; O105 2.93 2.14 14.22; H109 9.48 2.51 15.22; In112 4.76 -1.26 15.31; C113 9.90 1.69 15.80; H114 10.98 1.65 15.65; H115 9.45 0.76 15.48; H116 9.69 1.86 16.86; C117 5.26 -2.94 16.53; C121 6.31 2.42 15.61; C122 5.39 1.54 16.44; C123 6.17 0.69 17.42; O124 4.59 0.74 15.58; H125 7.02 1.81 15.04; H126 5.74 3.03 14.91; H127 6.89 3.09 16.25; H128 4.70 2.18 17.01; H129 5.51 0.04 18.01; H130 6.90 0.06 16.89; H131 6.73 1.31 18.13; H132 3.59 1.56 14.73"}, "run_times": ["search for the lowest product with the learned potential PET-MAD and D3(BJ), 2 runs (125 to 132 atoms): 471 to 690 s each on 16 vCPUs (AMD EPYC, Intel Xeon).", "first guesses at the step's saddles with the learned potential PET-MAD and D3(BJ), 2 runs (125 to 132 atoms): 348 to 499 s each on 16 vCPUs (AMD EPYC, Intel Xeon).", "relaxations with a learned potential, and not DFT, 3 runs (120 to 132 atoms): 27 to 41 s each on one shared H100.", "checks of the proposed structures with the learned potential PET-MAD and D3(BJ), 3 runs (125 to 132 atoms): 53 to 322 s each on 8 vCPUs (AMD EPYC).", "search for the step's paths with the learned potential PET-MAD and D3(BJ) (132 atoms): 4,283 s on 16 vCPUs (AMD EPYC).", "searches for saddles and their ends with a learned potential, and not DFT, 3 runs (132 atoms): 28 to 285 s each on one shared H100.", "single points of a molecule or a capped cluster in HSE06-D3(BJ), ωB97M-V, r²SCAN+rVV10, in a triple-zeta basis, in PySCF, 3 runs (5 to 23 atoms): 11 to 243 s each on 8 vCPUs (AMD EPYC).", "single points of a molecule or a capped cluster in HSE06-D3(BJ), ωB97M-V, r²SCAN+rVV10, in a triple-zeta basis, in PySCF, 4 runs (30 to 35 atoms): 218 to 305 s each on 16 vCPUs (AMD EPYC)."]}